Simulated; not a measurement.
{"formula": "MnRhAs", "space_group": "P-62m", "property": "magnetic ground state among collinear orders", "method": {"name": "r²SCAN", "program": "dft", "known_error": "On metals of V to Ni other than oxides and halides in our tests, it told rightly whether a magnet has a net moment or is an antiferromagnet in 82 of 96, made strong magnets' net moments 14% too large on average, and gave moments to 13 of 22 that have no magnetic order."}, "notes": ["The moments are spins alone, and a site's is that within a sphere whose radius is about 0.4 of its atom's shortest bond.", "r²SCAN can give a metal moments that are too large, or that the real one lacks, and can choose the wrong order.", "r²SCAN's large moments on Mn made several metals' volumes over 5% too large in our tests."], "caution": "Some of these results are doubtful; see the notes after them.", "values": {"magnetic_order": "antiferromagnetic", "kind_of_order_is_decided_in_this_method": true, "net_moment_μB_per_formula_unit": 0.0, "site_moments_μB": {"Mn": [3.94, -3.94]}, "list_of_orders": [{"order": "the ground state's order (spins opposed in none of the Mn–Mn pairs at 3.40 Å, all at 3.69 Å and none at 4.62 Å)", "energy_meV_per_magnetic_atom": -5.1}, {"order": "parallel spins", "energy_meV_per_magnetic_atom": 0}, {"order": "spins opposed in 1/3 of the Mn–Mn pairs at 3.40 Å, none at 3.69 Å and 2/3 at 4.62 Å", "energy_meV_per_magnetic_atom": 18.1}, {"order": "spins opposed in 1/3 of the Mn–Mn pairs at 3.40 Å, all at 3.69 Å and 2/3 at 4.62 Å", "energy_meV_per_magnetic_atom": 39}]}, "structure": {"cell": {"a": 6.472, "c": 3.723}, "sites": [["Mn", "3f", 0.4103, 0, 0], ["Rh", "3g", 0.7465, 0, 0.5], ["As", "1a", 0, 0, 0], ["As", "2d", "1/3", "2/3", 0.5]], "relaxed_in": "r²SCAN", "starting_structure": "a measured one from the Crystallography Open Database"}, "measured": ["The measured magnetic order of its Mn atoms is antiferromagnetic, with a magnetic period of 4c, at 6 K, by neutron diffraction (quoted by Balli et al., arXiv:1610.02058, 2016).", "The measured ordered moment of its Mn atoms is about 3.55 μB, at 6 K, by neutron diffraction (quoted by Balli et al., arXiv:1610.02058, 2016).", "A real order can be non-collinear, or repeat over a longer distance than any of the few arrangements that are calculated.", "An ordered moment that is measured by neutrons includes the orbital part, and in an antiferromagnet is lowered by zero-point fluctuations of the spins, while a calculated one is the spin within a sphere."], "ground_state": {"method": "r²SCAN", "program": "dft", "energy_above_hull_meV_per_atom": 0}, "notes_on_the_results": {"notes": ["By their coarse meshes of k-points, the list's energies can be several meV off.", "Spins are parallel out to 3.39 Å, and opposed in all of the Mn–Mn pairs at 3.72 Å and in none at 4.60 Å. The spins form alternating (001) layers, 3.7 Å apart.", "This is the lowest state found from nine collinear starts. The list's distances and energies, per Mn, are from rougher runs with fewer k-points, on the structure relaxed from parallel spins. With the two compared states relaxed and with the full k-points, this state lies 14.8 meV per Mn below parallel spins. The list leaves out further states, from +41 up."]}}